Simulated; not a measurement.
{"step": "RuCp2* → Ru(Cp)* + (Cp)*", "abbreviations": {"Cp": "cyclopentadienyl, C5H5"}, "face": "RuAl(110)", "about": "Part of a network of reactions for the thermal atomic layer deposition of RuAl on itself. The slab was cut from the crystal at rev-vdW-DF2's lattice (a = 2.993 Å), and is 6.3 Å thick, with its lowest 50% of atoms held and Al and Ru outermost. In rev-vdW-DF2 its surface energy is 42% above that of the lowest face that was tried, (100), at chemical potentials midway between those of the film's equilibria with its two neighbouring solids. In rev-vdW-DF2's tests of this slab with Cl, CO and an adatom, a finer k-mesh than the energies' moved an energy of adsorption by up to 0.007 eV (0.4%), a wider cell (where the site was the same) by 0.01 eV (0.6%), and more held layers by 0.05 eV (2.7%), where the percentages are of those energies' mean size. The clean slab has no moment in rev-vdW-DF2, but r²SCAN+rVV10 has a magnetic state that is 1 meV an atom lower, which isn't used.", "method": "Plane-wave PAW DFT in our DFT code. rev-vdW-DF2 made the structures and vibrations, from starts that learned potentials proposed, and r²SCAN+rVV10, optB88-vdW and RPBE are single points on those structures. optB88-vdW is close kin to rev-vdW-DF2, so their agreement shows little, and RPBE has no dispersion, so it binds large fragments too weakly. A star marks what is adsorbed. Each fragment is alone in its cell on a clean face, where a film that grows is crowded and rough. Energies are electronic, with no zero-point energy unless they say so. The slab is Al56Ru56, with its lowest 56 atoms held, in a cell of 1.77 nm² by 25 Å, with a dipole correction. Its k-mesh is 2×2 shifted for structures and 3×3 shifted for energies, which are extrapolated from a Gaussian smearing of 0.2 eV. Each energy had a search for lower electronic states. rev-vdW-DF2's also tested for a magnet, and the other methods have spin only where it found one. Wavenumbers are with the slab held still, so by the reduced mass the stretch of a bond to one of its atoms is too low, by up to about half where that atom is much the lighter. Reactants and products are each at their lowest found, and apart, from runs that aren't among those timed here. For a metal complex that any cycle doses, a whole silane, H2, O2, O3 and N2O, that is only among the forms in which it lands from the gas. Free molecules and solids were relaxed in rev-vdW-DF2 too, in cells and meshes of their own, and each method has one cutoff for them and the slab. Atoms count as bonded within 1.22 times the sum of their covalent radii plus 0.1 Å, and hollows of different stacking aren't told apart.", "search": "The learned potential PET-MAD began 32 scans, and refined the lowest, which it also tried at 24 other places. Another learned potential climbed from 32 copies of the lowest tops. DFT tried 4 of the lowest paths, and a lower one may exist. Moves between sites and conformers are taken to be faster than the step. One calculator jumped between all these structures, which is the likely cause of any warning on its trajectory's energy.", "known_errors": ["Against 15 barriers of small molecules on Ru, Rh, Ir and NiAl, derived from measurements (three are those of functionals that match molecular beams, one of them RPBE), the mean absolute error was 0.41 eV (46% of the mean size) in rev-vdW-DF2, 0.50 (55%) in r²SCAN+rVV10, 0.35 (39%) in optB88-vdW and 0.16 (18%) in RPBE. On average rev-vdW-DF2 put the 7 from the gas 0.56 eV (77%) too low, the 5 splittings on the surface 0.29 eV (31%) too low and the 3 recombinations 0.28 eV (22%) too high. In rev-vdW-DF2, 29 differences between them of over 0.2 eV (0.87 on average) were 58% off, and 86% had the right sign. So rev-vdW-DF2 missed our pass mark (0.2 eV and 25%, with differences under 50% off and 85% right in sign). RPBE met it. Trends between faces are barely tested. No measured case had a halogen, a precursor or a large ligand, or was on Mo or a silicide.", "In all 26 whole reactions that were checked against tabulated enthalpies (of metal halides, carbonyls and RuO₄), all four methods put the way from the gaseous precursor to the film too far uphill, by a mean 1.6 to 1.9 eV a molecule (47% to 57% of the mean size). Their spread doesn't show this error, and how it's shared among the steps is unknown.", "A random 162 steps were searched again on PET-MAD alone, about three times as hard and from another seed. In rev-vdW-DF2 its top was over 0.1 eV lower (about 14% of a typical barrier) in 24, and that much higher in 11. Only 10 of the lower ones were converged saddles that lead to the products, and those were at most 0.5 eV lower.", "As a test of the program alone, VASP made r²SCAN+rVV10 single points on the same structures for 1099 steps of smaller fragments without spin. Its barriers differed from our DFT code's by a mean 0.004 eV (0.6% of their mean size), and by at most 0.03."], "outcome": "On the lowest proposed path DFT couldn't converge this step's saddle, so the barrier is only an estimate, which may be too high or too low. The top is no stationary point: DFT relaxed it with its reacting coordinates held where PET-MAD's path was highest, and with springs on any other bond within the adsorbate that was about to part. Its distances from the slab were held too, as a first relaxation slid away from that point or was otherwise unsound. ", "reaction_energy_eV": {"rev-vdW-DF2": -1.96, "r²SCAN+rVV10": -2.12, "optB88-vdW": -1.86, "RPBE": -1.23, "range": "0.89 eV, 50% of their mean size (0.26 eV without RPBE)", "signs": "agree"}, "in_rev-vdW-DF2": {"apart": {"RuCp2*": "C to 1 Ru (×2)", "Ru(Cp)*": "Ru to 2 Al and 2 Ru", "(Cp)*": "C to 1 Al and 1 Ru (×2); C to 1 Ru (×3)"}, "at_the_top": {"bonds_to_the_slab_Å": {"C12–Ru(s)": [2.15], "C14–Ru(s)": [2.37], "C14–Al(s)": [2.52], "C16–Ru(s)": [2.16], "C18–Ru(s)": [2.21], "C20–Ru(s)": [2.36], "C20–Al(s)": [2.46]}, "own_bonds_Å": {"Ru1–C2": 2.16, "Ru1–C4": 2.12, "C2–C4": 1.44, "Ru1–C6": 2.09, "C4–C6": 1.45, "Ru1–C8": 2.14, "C6–C8": 1.45, "Ru1–C10": 2.17, "C2–C10": 1.44, "C8–C10": 1.43, "C12–C14": 1.44, "Ru1–C16": 2.27, "C14–C16": 1.5, "Ru1–H17": 1.91, "C16–H17": 1.15, "Ru1–C18": 2.37, "C16–C18": 1.47, "C12–C20": 1.44, "C18–C20": 1.51}, "bader_charge_e": -0.45, "bader_charges_e": {"Ru1": 0.55, "C2": -0.09, "C4": -0.08, "C6": -0.09, "C8": -0.08, "C10": -0.09, "C12": -0.1, "C14": -0.24, "C16": -0.29, "C18": -0.31, "C20": -0.26}, "work_function_eV": {"clean": 4.91, "with_it": 3.79}, "d_band_centre_of_the_bonded_atoms_when_clean_eV": -0.83, "largest_move_of_a_slab_atom_Å": 0.25, "wavenumbers_cm-1": "35i 23 58 64 79 83 125 159 189 272 286 374 399 439 463 536 543 564 582 642 676 741 754 764 786 791 811 812 823 828 867 878 880 884 910 973 974 991 1024 1025 1034 1048 1085 1190 1222 1229 1250 1317 1319 1326 1333 1378 1385 2509 2693 2971 3051 3055 3102 3122 3125 3138 3149"}}, "notes": ["RuCp2* is taken as it lands from the gas, with no full bond from its Ru to the slab. A form with one may be much lower, and may be the one in which it lands on another face.", "Whatever has over nine atoms other than H is in a wider cell than the rest. Each energy is taken against its own cell's clean slab.", "In RPBE the reactant lies above the free molecule at this structure, so that method's rates here mean little."], "run_times": ["a search for a fragment's poses with the learned potential PET-MAD (133 atoms): 1,678 s on 16 vCPUs (Intel Xeon).", "a search for a step's saddles with the learned potential PET-MAD (133 atoms): 2,845 s on 16 vCPUs (Intel Xeon).", "rev-vdW-DF2 search for a saddle and its ends in our DFT code, with the learned potential PET-MAD choosing the steps, 3 runs (133 atoms): 930 to 10,437 s each on 16 vCPUs (Intel Xeon).", "rev-vdW-DF2 relaxation of a slab in our DFT code (112 atoms): 59 s on 16 vCPUs (Intel Xeon).", "rev-vdW-DF2 single point on a slab in our DFT code, with a search for lower electronic states, 3 runs (112 to 133 atoms): 43 to 1,091 s each on 16 vCPUs (AMD EPYC, Intel Xeon).", "r²SCAN+rVV10 single point on a slab in our DFT code, with a search for lower electronic states, 2 runs (112 to 133 atoms): 177 to 261 s each on 16 vCPUs (AMD EPYC).", "optB88-vdW single point on a slab in our DFT code, with a search for lower electronic states, 2 runs (112 to 133 atoms): 278 to 302 s each on 16 vCPUs (Intel Xeon).", "RPBE single point on a slab in our DFT code, with a search for lower electronic states, 2 runs (112 to 133 atoms): 69 to 88 s each on 16 vCPUs (AMD EPYC).", "searches for saddles and their ends with a learned potential, and not DFT (133 atoms): 42 s on one shared H100.", "rev-vdW-DF2 relaxation of a held top in our DFT code, with the learned potential PET-MAD choosing the steps (133 atoms): 414 s on 16 vCPUs (Intel Xeon).", "rev-vdW-DF2 force constants of an adsorbate by finite differences in our DFT code, 4 runs (133 atoms): 813 to 3,318 s each on 16 vCPUs (AMD EPYC, Intel Xeon)."]}